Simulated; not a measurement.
{"formula": "Cu2O(SeO3)", "space_group": "P2_1/c", "property": "relaxed structure and formation energy", "method": {"name": "r²SCAN", "program": "dft", "known_error": "On oxides and halides in our tests, it missed measured formation enthalpies by 0.07 eV per atom and volumes by 1% on average. Its competing phases and elements may have used any of our builds. Put on one zero, their energies agreed within 0.13 meV per atom in nine of ten, but about one magnetic run in fifty ended in another state."}, "notes": ["A learned potential took the relaxation's first steps, and DFT finished it. No distortion of lower symmetry was looked for, except any that an order of spins or orbitals brings, so the crystal may be unstable against one.", "The hull is built from a list of measured and predicted phases of these elements, in the same method. Most of those were relaxed by a learned potential and then loosely by DFT, which in a few left the potential's cell as it was.", "In our tests the cohesive energies of 22 transition metals missed by 0.4 eV per atom on average, and a compound carries its elements' errors in proportion.", "A label such as Cu1 counts that element's sites, in the structure's order.", "The formation energy is relative to fcc Cu, trigonal Se and O₂ molecules.", "r²SCAN binds monovalent Cu in oxides too weakly against divalent Cu and the metal, by about 0.1 eV for each Cu atom in our test against measurement. So it makes Cu₂O unstable against CuO and Cu, though the real one is stable.", "r²SCAN can choose the wrong magnetic order, or give one to a crystal that really has none."], "caution": "Some of these results are doubtful; see the notes after them.", "structure": {"cell": {"a": 6.98, "b": 5.97, "c": 10.757, "beta": 128.04}, "sites": [["Cu", "2a", 0, 0, 0], ["Cu", "2b", 0.5, 0, 0], ["Cu", "4e", 0.0063, 0.2039, 0.2582], ["Se", "4e", 0.3334, 0.5769, 0.0972], ["O", "4e", 0.0884, 0.5626, 0.8974], ["O", "4e", 0.1526, 0.0331, 0.8996], ["O", "4e", 0.2357, 0.7162, 0.6551], ["O", "4e", 0.4534, 0.2142, 0.4022]], "relaxed_in": "r²SCAN", "before_relaxation": {"source": "a calculated one from the Materials Project", "space_group": "P2_1/c", "cell": {"a": 6.994, "b": 5.937, "c": 10.746, "beta": 128.17}, "sites": [["Cu", "2a", 0, 0, 0], ["Cu", "2b", 0.5, 0, 0], ["Cu", "4e", 0.0082, 0.2041, 0.2589], ["Se", "4e", 0.3342, 0.5747, 0.0991], ["O", "4e", 0.0866, 0.5619, 0.8986], ["O", "4e", 0.1544, 0.0315, 0.9014], ["O", "4e", 0.238, 0.7154, 0.6578], ["O", "4e", 0.452, 0.2128, 0.4006]]}}, "values": {"formation_energy_eV_per_atom": -0.788, "energy_above_hull_meV_per_atom": 0, "cohesive_energy_eV_per_atom": 3.89, "band_gap_eV": 1.2, "gap_is_direct": false, "least_direct_gap_eV": 1.24, "density_g_per_cm3": 5.08, "volume_Å3_per_atom": 12.61, "magnetic_order": "antiferromagnetic", "kind_of_order_is_decided_in_this_method": true, "net_moment_μB_per_formula_unit": 0.0, "dimensions_of_bonding": 3, "is_polar": false, "nearest_neighbours_Å": {"Se–O": 1.7, "Cu–O": 1.92}, "neighbours": {"Cu1 and Cu2": "4 O at 1.92 to 1.96 Å [CuO₄ square, angles 83 to 97°]", "Cu3": "6 O (4 at 1.95 to 2.01 and 2 at 2.43 to 2.49 Å)", "Se": "3 O (2 at 1.70 and 1 at 1.74 Å) [SeO₃ trigonal pyramid]", "O1": "1 Se at 1.74 Å and 2 Cu at 1.95 and 2.01 Å", "O2": "4 Cu at 1.94 to 1.98 Å", "O3 and O4": "1 Se at 1.70 Å and 2 Cu (1 at 1.92 to 1.94 and 1 at 2.43 to 2.49 Å)"}, "shortest_distances_of_other_pairs_Å": {"Cu–Cu": 2.99}, "lowest_mixture_of_other_formulas": [{"formula": "Cu4O(SeO3)3", "space_group": "P-1", "share_of_atoms": 0.809, "formation_energy_eV_per_atom": -0.789, "structure_is_from": "the Materials Project"}, {"formula": "CuO", "space_group": "C2/c", "share_of_atoms": 0.191, "formation_energy_eV_per_atom": -0.771, "structure_is_from": "the Materials Project"}], "energy_above_that_mixture_meV_per_atom": -3}, "measured": ["Measured on Cu2OSeO3 (cubic chiral, P213): band gap 2.5 eV (single crystal, 15 K, spectroscopic ellipsometry).", "Measured on Cu2OSeO3 (P213): net moment 0.143 μB/atom (at 2 K, by SQUID magnetometry, on a single crystal).", "Measured on Cu2OSeO3 (P213): optical gap 2.5 eV (roughly, the onset of charge-transfer excitations, at 15 K, by spectroscopic ellipsometry, on a single crystal).", "Measured on Cu2SeO4 (P213): saturation moment per atom 0.1429 μB (single crystal, 2 K, SQUID magnetometry)."], "notes_on_the_results": {"notes": ["Through their 4 O, Cu1 and Cu2 each share edges with 2 Cu, and corners with 4 Cu (Cu–O–Cu 101 to 127°) and 2 Se. Through its 6 O, Cu3 shares edges with 4 Cu, and corners with 2 Cu (Cu–O–Cu 101 to 105°) and 4 Se. Through its 3 O, Se shares corners with 6 Cu.", "Another structure of this formula, one from the Materials Project in space group P2_13, lies 9 meV per atom above the crystal.", "The relaxed crystal is itself among the listed phases, one from the Materials Project, and the Materials Project or the COD lists a sample in its space group.", "The band gap is indirect, from a point near k = (0.06, 0.14, 0.28) to the zone-boundary point k = (0, 0.5, 0). The least direct gap lies at the zone-boundary point k = (0, 0, 0.5). Here k is in the reciprocal axes of the conventional cell.", "Without a U, the gap in r²SCAN of a compound with moments on an open d shell can be several times too narrow."]}, "run_times": {"relaxation_and_ground_state": ["The learned potential PET-MAD, first guess at the structure, which DFT may not use (28 atoms): 22 s on 4 vCPUs (Intel Xeon).", "r²SCAN single point, 59 runs: from 7 s (28 atoms, 60 k-points, light settings) to 67 s (28 atoms, 60 k-points, spin-polarised, light settings) on 16 vCPUs (AMD EPYC), summing to 26 min.", "r²SCAN relaxation, 5 runs (28 atoms, spin-polarised): from 23 s (32 k-points, 5 steps) to 37 s (60 k-points, 6 steps) on 16 vCPUs (AMD EPYC), summing to 2.4 min.", "r²SCAN single point with band energies, 3 runs (28 atoms, 120 k-points, spin-polarised): from 40 s (bands at 47 k-points) to 54 s (bands at 125 k-points) on 16 vCPUs (AMD EPYC), summing to 2.3 min.", "Together these used 8.1 vCPU-hours."]}}